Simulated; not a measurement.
{"formula": "Pa(SO4)2F", "space_group": "P-3m1", "property": "band gap", "method": {"name": "HSE06, without phonons or spin–orbit coupling, but for the values that name the coupling", "program": "dft", "known_error": "In our three tests on gaps that end in an empty f level, HSE06 without spin–orbit coupling lay 0 to 1.1 eV above the measured optical gap."}, "notes": ["The change that spin–orbit coupling makes to the gap is from HSE06 made self-consistent with it.", "The remaining notes are on the crystal's structure and ground state.", "Few compounds of Pa have been made, so a missing competing phase is likelier than usual."], "structure": {"cell": {"a": 6.013, "c": 4.656}, "sites": [["Pa", "1a", 0, 0, 0], ["S", "2d", "1/3", "2/3", 0.2924], ["O", "2d", "1/3", "2/3", 0.5989], ["O", "6i", 0.2009, 0.7991, 0.1731], ["F", "1b", 0, 0, 0.5]], "relaxed_in": "r²SCAN", "starting_structure": "a calculated one from the Alexandria database"}, "values": {"band_gap_eV": 3.62, "gap_type": "direct", "valence_top_at": "L", "conduction_bottom_at": "L", "least_direct_gap_eV": 3.62, "band_gap_with_spin_orbit_eV": 3.47, "least_direct_gap_with_spin_orbit_eV": 3.47}, "ground_state": {"method": "r²SCAN", "program": "dft", "energy_above_hull_meV_per_atom": 0, "band_gap_eV": 2.34, "band_gap_with_spin_orbit_eV": 2.14, "magnetic_order": "none"}, "run_times": {"this_property": ["HSE06 single point with band energies, 2 runs (12 atoms): 24 s (36 k-points, bands at 1 k-point) and 71 s (80 k-points, bands at 4 k-points) on 16 vCPUs (Intel Xeon).", "HSE06+SOC single point with band energies (12 atoms, 36 k-points, bands at 1 k-point): 71 s on 16 vCPUs (AMD EPYC).", "Together these used 44 vCPU-minutes."]}}